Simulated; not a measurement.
{"formula": "SmIr4B4", "space_group": "P4_2/n", "property": "electric field gradients and quadrupole couplings", "method": {"name": "r²SCAN", "program": "our DFT code", "known_error": "These runs use's own PAW data, which differ from the ground state's."}, "notes": ["The gradients are for atoms at rest. Vzz is the tensor's principal value of largest size. A coupling is the size of eQVzz/h, for the isotope's tabulated quadrupole moment Q (Stone, IAEA, INDC(NDS)-0833, 2021).", "Spin–orbit coupling is left out, which can move the gradients at and beside Ir. In our tests it moved some heavy elements' by next to nothing, and Bi's in Bi₂Se₃ by over half.", "In our tests on five metals of lanthanides with 4f in the core, each relaxed in both codes, our DFT code's and VASP's gradients at atoms other than the lanthanide and Pt differed by up to a quarter, and small ones and their asymmetries by more.", "Any hyperfine field from the 4f moments of Sm is left out.", "The remaining notes are on the crystal's structure and ground state.", "Sm is calculated as trivalent, with its 4f electrons held in the core, so their moment and levels are left out. Its PAW file is pslibrary's, regenerated with an added f projector that was set by agreement with VASP.", "The ground state's values with spin–orbit coupling are our DFT code's without it, plus the changes that VASP finds in r²SCAN, since our DFT code can't add it with our PAW files that hold 4f electrons in the core."], "caution": "Some of these results are doubtful; see the notes after them.", "structure": {"origin_choice": 2, "cell": {"a": 7.637, "c": 3.962}, "sites": [["Sm", "2a", 0.25, 0.25, 0.25], ["Ir", "8g", 0.09, 0.6408, 0.1401], ["B", "8g", 0.0282, 0.9076, 0.1416]], "relaxed_in": "r²SCAN", "starting_structure": "a calculated one from the Materials Project"}, "values": {"sites": {"Sm": {"Vzz_1e21_V_per_m2": null}, "Ir": {"Vzz_1e21_V_per_m2": -11.2, "asymmetry": 0.99, "isotope": "191Ir", "quadrupole_coupling_size_MHz": 221, "highest_NQR_line_MHz": 127}, "B": {"Vzz_1e21_V_per_m2": 1.27, "asymmetry": 0.72, "isotope": "11B", "quadrupole_coupling_size_MHz": 1.25, "highest_NQR_line_MHz": 0.677}}}, "ground_state": {"method": "r²SCAN", "program": "our DFT code", "energy_above_hull_meV_per_atom": 0, "magnetic_order_without_4f_moments": "none"}, "notes_on_the_results": {"notes": ["In 10²¹ V/m², Vzz comes out as +13.0 (asymmetry 0.00) at Sm. That isn't given as a value, since the 4f electrons are frozen as a round shell, which leaves out their own gradient.", "By Löwdin's projections in our DFT code, Ir's d orbitals hold 7.84 electrons, and dxy + dx²−y² − (dxz + dyz)/2 − dz² is +0.11, with z along the axis of Vzz. These counts move charge from anions to cations, so they compare only between sites with like neighbours, and to about 0.03 electron. A positive imbalance makes Vzz more positive, but uneven p orbitals, which aren't counted, often outweigh it.", "The gradient at Ir is less sure than the known error says.", "At B, a coarser mesh of k-points may change the gradient by up to a quarter, or by 0.04 × 10²¹ V/m² where it is small.", "Where the asymmetry is near 1, Vzz's sign and axis say little."]}, "run_times": {"this_property": ["Our DFT code, r²SCAN single point with electric field gradients (18 atoms, 784 k-points): 55 s on 4 vCPUs (Intel Xeon).", "Our DFT code, r²SCAN single point with electric field gradients on a coarser k-mesh as a check (18 atoms, 400 k-points): 72 s on 4 vCPUs (Intel Xeon).", "Our DFT code, r²SCAN single point (18 atoms, 400 k-points): 13 s on 16 vCPUs (AMD EPYC).", "Together these used 12 vCPU-minutes."]}}